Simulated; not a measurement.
{"formula": "CrIrO4", "space_group": "P2/c", "property": "electric field gradients and quadrupole couplings", "method": {"name": "r²SCAN+U (U = 1 eV on Cr)", "program": "dft", "known_error": "These runs use the DFT code's usual PAW data, as the ground state did."}, "notes": ["The gradients are for atoms at rest. Vzz is the tensor's principal value of largest size. A coupling is the size of eQVzz/h, for the isotope's tabulated quadrupole moment Q (Stone, IAEA, INDC(NDS)-0833, 2021). A site's number counts its element's sites in the structure's order.", "Spin–orbit coupling is left out, which can move the gradients at and beside Ir. In our tests it moved some heavy elements' by next to nothing, and Bi's in Bi₂Se₃ by over half.", "The gradients are those of the magnetic state, whose order, uneven filling of the orbitals or slight distortion can give a site a gradient or an asymmetry that the structure's symmetry forbids. Where it makes a site's atoms differ, the largest is given. An NQR line leaves out the hyperfine field of that order, which would split it.", "The gradient at Ir depends on how its open d shell is filled, which spin–orbit coupling, left out here, can change. In our tests on four salts of Fe with nearly degenerate d orbitals, the splittings were mostly 1.6 to 3 times too large.", "The remaining notes are on the crystal's structure and ground state.", "The magnetic orders were compared without spin–orbit coupling, which is strong on Ir, and can change which is lowest.", "r²SCAN+U can choose the wrong magnetic order, or give one to a crystal that really has none."], "caution": "Some of these results are doubtful; see the notes after them.", "values": {"sites": {"Cr": {"Vzz_1e21_V_per_m2": 1.81, "asymmetry": 0.97, "isotope": "53Cr", "quadrupole_coupling_size_MHz": 6.56, "highest_NQR_line_MHz": 3.76}, "Ir": {"Vzz_1e21_V_per_m2": 15.0, "asymmetry": 0.51, "Vzz_axis": "at 57° to its shortest bond (to O)", "isotope": "191Ir", "quadrupole_coupling_size_MHz": 296, "highest_NQR_line_MHz": 154}, "O1": {"Vzz_1e21_V_per_m2": 6.33, "asymmetry": 0.34, "isotope": "17O", "quadrupole_coupling_size_MHz": 3.92, "highest_NQR_line_MHz": 1.15}, "O2": {"Vzz_1e21_V_per_m2": -7.61, "asymmetry": 0.23, "isotope": "17O", "quadrupole_coupling_size_MHz": 4.71, "highest_NQR_line_MHz": 1.4}}}, "structure": {"cell": {"a": 4.32, "b": 5.537, "c": 5.065, "beta": 90.78}, "sites": [["Cr", "2e", 0, 0.1392, 0.25], ["Ir", "2f", 0.5, 0.6472, 0.25], ["O", "4g", 0.2328, 0.1138, 0.581], ["O", "4g", 0.2626, 0.382, 0.0807]], "relaxed_in": "r²SCAN+U (U = 1 eV on Cr)", "starting_structure": "a calculated one from the Open Quantum Materials Database"}, "ground_state": {"method": "r²SCAN+U", "program": "dft", "energy_above_hull_meV_per_atom": 63, "magnetic_order": "ferrimagnetic"}, "notes_on_the_results": {"notes": ["By Löwdin's projections in the DFT code, Ir's d orbitals hold 6.88 electrons, and dxy + dx²−y² − (dxz + dyz)/2 − dz² is +0.08, with z along the axis of Vzz. These counts move charge from anions to cations, so they compare only between sites with like neighbours, and to about 0.03 electron. A positive imbalance makes Vzz more positive, but uneven p orbitals, which aren't counted, often outweigh it.", "The gradient at Ir is less sure than the known error says.", "At Cr, O1 and O2, a coarser mesh of k-points may change the gradient by up to a quarter, or by 0.04 × 10²¹ V/m² where it is small.", "Where the asymmetry is near 1, Vzz's sign and axis say little.", "The remaining notes are on the crystal's structure and ground state.", "The crystal's relaxation began in space group P-1 with 12 atoms in the primitive cell, and ended within 0.03 Å of the higher symmetry of space group P2/c.", "The crystal lies 63 meV per atom above another structure of this formula, one from the Materials Project in space group Cmmm.", "The electrons with a U may settle in several states, and this is the lowest that a search found in this cell.", "The crystal comes out as a metal with its U, which suits insulators: a U favours moments, and an order of charges or orbitals that would open a gap can be missed.", "Spin–orbit coupling takes the ground state's density of states at the Fermi level from 0.33 to 0.40 per eV per atom."]}, "run_times": {"this_property": ["r²SCAN+U single point with electric field gradients (12 atoms, 1,584 k-points, spin-polarised): 46 s on 16 vCPUs (Intel Xeon).", "r²SCAN+U single point with electric field gradients on a coarser k-mesh as a check (12 atoms, 720 k-points, spin-polarised): 3.5 min on 4 vCPUs (Intel Xeon).", "r²SCAN+U single point (12 atoms, 720 k-points, spin-polarised): 1.9 min on 16 vCPUs (Intel Xeon).", "Together these used 57 vCPU-minutes."]}}